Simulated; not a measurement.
{"formula": "Li2MgSi", "space_group": "P-43m", "property": "point defect", "of": {"defect": "Si vacancy"}, "method": {"name": "r²SCAN supercell at one k-point, searched from several starting structures in PBEsol, corrected for its size, and set against HSE06's band edges", "program": "VASP 6.6.1, with our DFT code for the band edges and the permittivity, and pydefect 0.10.1 for the correction", "known_error": "Seven anion vacancies' levels were 0.6 eV from measured ones on average; formation energies were 0.5 eV off for Schottky and Frenkel pairs, nearly all in halides, and a like calculation of neutral oxygen vacancies was 0.8 eV off."}, "notes": ["Aligned by the mean electrostatic potential, HSE06's valence-band top lies 0.18 eV below r²SCAN's, and its conduction-band bottom 0.04 eV below r²SCAN's, whose gap is 0.36 eV with the supercell's settings. Unless it is said below, a deep level stays put while those edges move, so its depth changes by that edge's shift.", "The remaining notes are on the crystal's structure and ground state.", "A real form can lie above another if it is made at high pressure or temperature. DFT can also misrank two forms, as r²SCAN puts rutile above anatase, and hcp Co above bcc."], "caution": "Some of these results are doubtful; see the notes after them.", "values": {"host_band_gap_eV": 0.49, "stable_charges": [2, 1, 0], "further_charges_may_be_stable": true, "transition_levels": [{"charges": "+2/+1", "above_valence_band_eV": 0.42, "below_conduction_band_eV": 0.07, "kind": "shallow donor"}, {"charges": "+1/0", "above_valence_band_eV": 0.48, "below_conduction_band_eV": 0.02, "kind": "shallow donor"}], "formation_energy_with_fermi_level_at_valence_band_top_eV": {"+2": 0.86, "+1": 1.29, "0": 1.77}, "formation_energy_with_fermi_level_in_mid_gap_eV": 1.36, "growth_for_these_energies": {"favours_the_defect": "most", "chemical_potentials_from_elements_at_0_K_eV": {"Si": -0.79}, "in_equilibrium_with": ["solid Li₁₄MgSi₄ from the Materials Project", "solid LiMg₂ from the Materials Project"]}, "opposite_growth": {"chemical_potentials_from_elements_at_0_K_eV": {"Si": -0.06}, "in_equilibrium_with": ["solid Li₁₂Si₇ from the Materials Project", "solid Mg₂Si from the Materials Project"], "adds_to_formation_energy_eV": 0.74}}, "structure": {"cell": {"a": 6.348}, "sites": [["Li", "1a", 0, 0, 0], ["Li", "3d", 0.5, 0, 0], ["Li", "4e", 0.227, 0.227, 0.227], ["Mg", "1b", 0.5, 0.5, 0.5], ["Mg", "3c", 0, 0.5, 0.5], ["Si", "4e", 0.7526, 0.7526, 0.7526]], "relaxed_in": "r²SCAN", "starting_structure": "a calculated one from the Materials Project"}, "ground_state": {"method": "r²SCAN", "program": "our DFT code", "energy_above_hull_meV_per_atom": 7, "magnetic_order": "none"}, "notes_on_the_results": {"notes": ["Charges from +4 to +2 were calculated, in a supercell of 64 atoms whose images lie 11.0 Å apart. There, at one mean-value k-point, away from Γ, VASP relaxed five defect structures with PBEsol, and then, with r²SCAN, the best at each charge that the defect held. A relaxation stops, often at its first step in the second functional, once it is predicted to gain under 4 meV more in the first or 8 meV in the second, and that gain is counted. One that runs out of steps may have up to 50 meV left. The size correction (after Kumagai and Oba) uses a static permittivity of 25, from our DFT code's perturbation theory with r²SCAN. That functional gives this crystal a direct gap of only 0.46 eV, so the permittivity is a rough one, from a coarse k-mesh that avoids the points of high symmetry.", "The level (+2/+1) is shallow: no supercell had that charge, and a hydrogen-like model with a calculated band mass of 0.82 free-electron masses binds it by roughly 0.071 eV. The level (+1/0) is shallow: no supercell had that charge, and a hydrogen-like model with a calculated band mass of 0.82 free-electron masses binds it by roughly 0.018 eV.", "At a charge of +2, its 7 nearest Li (at first 2.72 to 3.02 Å away) move by up to 0.3 Å outwards, and its 4 nearest Mg (at first 2.76 Å away) move by under 0.05 Å on average.", "No run was made at a charge of +1 and 0, so a deeper state there isn't ruled out. No run was made at a negative charge, since the search stops where PBEsol shows no level of the defect's own for more electrons, so such a state isn't ruled out.", "The remaining notes are on the crystal's structure and ground state.", "The crystal lies 7 meV per atom above another structure of this formula, one from our own calculations in space group P6_3mc.", "In r²SCAN, a gap as narrow as this crystal's is often half the real one, or less."]}, "run_times": {"this_property": ["Our DFT code, r²SCAN single point (16 atoms, 54 k-points): 8 s on 4 vCPUs (AMD EPYC).", "Our DFT code, HSE06 single point with band energies (16 atoms, 54 k-points, bands at 2 k-points): 37 s on 16 vCPUs (AMD EPYC).", "Our DFT code, r²SCAN single point with band energies (16 atoms, 5×5×5 k-mesh, bands at 4 k-points): 8 s on 4 vCPUs (AMD EPYC).", "Our DFT code, r²SCAN DFPT permittivity and Born charges with their ground state (16 atoms, 32 k-points): 2.0 min on 4 vCPUs (AMD EPYC).", "Our DFT code, r²SCAN DFPT Γ-point phonons with their ground state (16 atoms, 32 k-points): 2.8 min on 16 vCPUs (AMD EPYC).", "pydefect, finite-size charge corrections, 6 runs: 2 s each on 4 vCPUs (AMD EPYC), summing to 12 s.", "Its runs, timed or not, include those on the perfect crystal, and any on an element, but not those behind its hull of competing phases."]}}